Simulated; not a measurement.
{"formula": "SrCu5", "space_group": "F-43m", "property": "electric field gradients and quadrupole couplings", "method": {"name": "r²SCAN", "program": "dft", "known_error": "In our tests on 74 crystals, 83 quadrupole couplings of various elements lay typically 10% from the measured ones, and within 25% four times in five, though small ones can be far off."}, "notes": ["The gradients are for atoms at rest. Vzz is the tensor's principal value of largest size. A coupling is the size of eQVzz/h, for the isotope's tabulated quadrupole moment Q (Stone, IAEA, INDC(NDS)-0833, 2021). A site's number counts its element's sites in the structure's order."], "caution": "The crystal's structure or ground state is in some doubt; see the notes after the results.", "structure": {"cell": {"a": 7.155}, "sites": [["Sr", "4a", 0, 0, 0], ["Cu", "4c", 0.25, 0.25, 0.25], ["Cu", "16e", 0.623, 0.623, 0.623]], "relaxed_in": "r²SCAN", "starting_structure": "a guess, made by putting other elements into a known structure and scaling its cell"}, "values": {"sites": {"Sr": {"Vzz_1e21_V_per_m2": 0.0}, "Cu1": {"Vzz_1e21_V_per_m2": 0.0}, "Cu2": {"Vzz_1e21_V_per_m2": -4.99, "asymmetry": 0.0, "Vzz_axis": "along ⟨111⟩", "isotope": "63Cu", "quadrupole_coupling_size_MHz": 26.5, "highest_NQR_line_MHz": 13.3}}}, "ground_state": {"method": "r²SCAN", "program": "dft", "energy_above_hull_meV_per_atom": 140, "magnetic_order": "none"}, "notes_on_the_results": {"notes": ["By Löwdin's projections, Cu2's d orbitals hold 9.78 electrons, and dxy + dx²−y² − (dxz + dyz)/2 − dz² is +0.03, with z along the axis of Vzz. These counts move charge from anions to cations, so they compare only between sites with like neighbours, and to about 0.03 electron. A positive imbalance makes Vzz more positive, but uneven p orbitals, which aren't counted, often outweigh it.", "The remaining notes are on the crystal's structure and ground state.", "Another structure of this formula, a measured one (COD 1524108) in space group P6/mmm, lies 139 meV per atom below the crystal."]}, "run_times": {"this_property": ["r²SCAN single point with electric field gradients, 2 runs (6 atoms): 29 s (13×13×13 k-mesh) and 46 s (16×16×16 k-mesh) on 4 vCPUs (Intel Xeon).", "r²SCAN single point (6 atoms, 1,024 k-points): 19 s on 4 vCPUs (Intel Xeon).", "Together these used 6.3 vCPU-minutes."]}}